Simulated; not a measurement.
{"formula": "HfPt6Zn5", "space_group": "Cmmm", "property": "orbital make-up of the electronic states", "method": {"name": "r²SCAN, with Löwdin's projections of the states", "program": "our DFT code", "known_error": "In our tests on 61 crystals, our DFT code and VASP agreed within 0.05 eV on a centre and 1 point on a share nine times in ten, but another choice of orbitals often changes a share by 10 to 60% of itself, and typically moves a centre by 0.1 eV, or by 0.3 for an early metal's d and 0.7 for a metal's p."}, "notes": ["Our DFT code projects the states on free atoms' orbitals, made orthogonal by Löwdin's method, and our own script averages over energy, so counts and shares are approximate.", "A shell's centre is the mean energy of the middle 80% of its filled states, over all its element's atoms, and its marks are the means around their 10% and 90% points. Its count includes its share of the bonds, so a formally empty shell has one too.", "In our tests against measurement (in arXiv:1505.05245 and arXiv:2007.11150), r²SCAN put the d states of Zn and Cd 1.6 to 3.2 eV too high.", "Energies are from the Fermi level, and states are counted down to −12 eV, or −17 for Hf 5d and Zn 3d. A shell may have gaps between its marks, so its centre is a mean and needn't be a level. Weight in a distant band can pull a mark far out, and the centre too.", "Densities of states are of both spins, and are converged to about 5%, except beside narrow peaks and in dips. Those at the Fermi level are averaged over about 0.1 eV, so beside a steep edge they take in its tail.", "These states are calculated without spin–orbit coupling, which would split Hf 5d and Pt 5d."], "caution": "Some of these results are doubtful; see the notes after them.", "structure": {"cell": {"a": 4.075, "b": 12.115, "c": 7.191}, "sites": [["Hf", "2a", 0, 0, 0], ["Pt", "4l", 0, 0.5, 0.2544], ["Pt", "8n", 0, 0.1683, 0.2564], ["Zn", "2d", 0, 0, 0.5], ["Zn", "4i", 0, 0.3269, 0], ["Zn", "4j", 0, 0.3366, 0.5]], "relaxed_in": "r²SCAN", "starting_structure": "a calculated one from the Alexandria database"}, "values": {"filled_shells": {"Hf 5d": {"electrons_per_atom": 3.1, "centre_eV": -4.02, "lower_mark_eV": -7.0, "upper_mark_eV": -0.8}, "Pt 5d": {"electrons_per_atom": 9.2, "centre_eV": -3.79, "lower_mark_eV": -6.3, "upper_mark_eV": -2.0}, "Zn 3d": {"electrons_per_atom": 10.0, "centre_eV": -7.65, "lower_mark_eV": -8.1, "upper_mark_eV": -6.6}}, "states_at_the_fermi_level_per_eV_per_atom": 0.19, "mean_states_per_eV_per_atom_in_ranges_from_the_fermi_level": {"−1.5 to 0 eV": 0.27, "−0.3 to 0 eV": 0.22, "0 to 0.3 eV": 0.2, "0 to 1.5 eV": 0.35}, "shares_at_the_fermi_level_percent": {"Pt 5d": 30, "Hf 5d": 17, "Zn 3d": 1, "the rest": 52}, "states_at_the_fermi_level_per_eV_per_atom_of_its_element": {"Hf 5d": 0.39, "Pt 5d": 0.12, "Zn 3d": 0.006}}, "ground_state": {"method": "r²SCAN", "program": "our DFT code", "energy_above_hull_meV_per_atom": 7, "magnetic_order": "none"}, "notes_on_the_results": {"notes": ["Within 1.5 eV of the Fermi level the density of states, per eV and atom and averaged over about 0.1 eV, is highest (0.63) at +0.85 eV. Within 1.5 eV of the Fermi level it is lowest (0.19) at the Fermi level.", "The rest of the states lies in shells that aren't named, such as most elements' outer s, or in no orbital, as between the atoms. At the Fermi level it is so large that the named shells are a poor description. Most metals' empty p shells aren't projected on, so their neighbours' counts and shares take in part of that weight."]}, "run_times": {"this_property": ["Our DFT code, r²SCAN single point with density of states (12 atoms, 405 k-points, 2,601-point k-mesh for the density of states): 48 s on 16 vCPUs (AMD EPYC)."]}}